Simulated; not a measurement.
{"formula": "Pd2AuSn2", "space_group": "P3m1", "property": "plasma frequency and Fermi velocity", "method": {"name": "r²SCAN", "program": "The DFT code and BoltzTraP2 26.3.1", "known_error": "In our tests on 28 metals, its plasma frequencies missed the measured ones by 13% in the median and were mostly too high, most of all in the magnets Fe and FeSn, at 1.7 and 2.6 times the measured."}, "notes": ["BoltzTraP2 interpolated the bands from 231 irreducible k-points. The sums over the Fermi surface are at 300 K, without spin–orbit coupling. The plasma frequency is Drude's, unscreened. All electrons are taken to have one mean free path λ, which isn't calculated. Correlations that make electrons heavier are left out."], "caution": "The crystal's structure or ground state is in some doubt; see the notes after the results.", "values": {"plasma_frequency_eV": 5.11, "rms_fermi_velocity_1e5_m_per_s": 7.52, "resistivity_times_mean_free_path_1e-16_ohm_m2": 16.2, "lowest_plasma_frequency_eV": 4.05, "highest_plasma_frequency_eV": 5.56, "resistivity_times_mean_free_path_along_best_axis_1e-16_ohm_m2": 14.1, "resistivity_times_mean_free_path_along_worst_axis_1e-16_ohm_m2": 23.2}, "structure": {"cell": {"a": 4.462, "c": 5.658}, "sites": [["Pd", "1a", 0, 0, 0], ["Pd", "1b", "1/3", "2/3", 0.2664], ["Au", "1a", 0, 0, 0.5133], ["Sn", "1b", "1/3", "2/3", 0.7555], ["Sn", "1c", "2/3", "1/3", 0.1817]], "relaxed_in": "r²SCAN", "starting_structure": "a calculated one from the Materials Project"}, "ground_state": {"method": "r²SCAN", "program": "dft", "energy_above_hull_meV_per_atom": 45, "magnetic_order": "none"}, "notes_on_the_results": {"notes": ["The plasma frequency is 5.56 eV in the ab plane and 4.05 along c, with a root mean square of 5.11. On their own k-mesh, these sums have 0.34 states per eV and atom at the Fermi level.", "The resistivity times λ is 14.1 × 10⁻¹⁶ Ω m² in the ab plane and 23.2 along c, with a harmonic mean of 16.2.", "The remaining notes are on the crystal's structure and ground state.", "Another structure of this formula, one from Alexandria in space group C2/c, lies 6 meV per atom below the crystal."]}, "run_times": {"this_property": ["r²SCAN single point with band energies, 3 runs (5 atoms, 525 k-points): from 13 s (bands at 98 k-points) to 25 s (bands at 320 k-points) on 4 vCPUs (AMD EPYC), summing to 56 s.", "BoltzTraP2, band interpolation and Boltzmann transport, 2 runs (5 atoms, 4 bands): 11 s (98 irreducible k-points) and 12 s (231 irreducible k-points) on 4 vCPUs (Intel Xeon).", "Together these used 5.3 vCPU-minutes."]}}